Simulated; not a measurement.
{"formula": "Cd12Ge17B8O58", "space_group": "P-4", "property": "relaxed structure and ground state", "method": {"name": "HSEsol", "program": "dft", "in_general": "The crystal is relaxed with density functional theory in a plane-wave PAW code, using HSEsol, a hybrid of PBEsol with a quarter of exact exchange at short range, with spin. DFT starts from a learned potential's guess (PET-MAD or PET-OMat) where that lies near the starting structure, and from the starting structure too where the guess goes far. A few collinear magnetic orders are tried wherever a moment survives, and the relaxation keeps the starting symmetry unless such an order lowers it. All this is at 0 K, for perfectly ordered crystals, without zero-point energy, spin–orbit coupling, a Hubbard U or long-range dispersion forces. Here r²SCAN relaxes each crystal first and searches its magnetic orders. HSEsol then relaxes it again on a coarser k-mesh, and its energy is corrected to the usual mesh by the change that r²SCAN shows between the two. In HSE06, where we tested it, that leaves an error of about 2 meV per atom in an insulator, and up to 20 in a metal. Where both functionals give a crystal no moments and a gap of over 0.15 eV, and r²SCAN shows that the coarser mesh displaces its structure, that is corrected in the same way.", "caveats": ["HSEsol keeps HSE06's screening length, which HSE06's authors chose partly by its agreement with 13 solids' measured band gaps, and this crystal may have been among them."]}, "values": {"volume_Å3_per_atom": 10.84, "density_g_per_cm3": 5.8, "formation_energy_eV_per_atom": -1.847, "band_gap_eV": 3.89, "least_direct_gap_eV": 4.11, "magnetic_order": "none"}, "structure": {"cell": {"a": 14.842, "c": 4.675}, "sites": [["Cd", "4h", 0.0113, 0.3231, 0.4856], ["Cd", "4h", 0.1064, 0.8535, 0.4886], ["Cd", "4h", 0.2448, 0.6391, 0.4974], ["Ge", "1a", 0, 0, 0], ["Ge", "4h", 0.1044, 0.514, 0.9997], ["Ge", "4h", 0.1921, 0.2838, 0.0002], ["Ge", "4h", 0.2166, 0.4229, 0.4977], ["Ge", "4h", 0.355, 0.4628, 0.9912], ["B", "4h", 0.0278, 0.1846, 0.9592], ["B", "4h", 0.1183, 0.7079, 0.9721], ["O", "2g", 0, 0.5, 0.1752], ["O", "4h", 0.0227, 0.0951, 0.7983], ["O", "4h", 0.0347, 0.1779, 0.2562], ["O", "4h", 0.0504, 0.767, 0.8464], ["O", "4h", 0.1015, 0.6183, 0.8298], ["O", "4h", 0.1072, 0.2278, 0.8146], ["O", "4h", 0.1134, 0.4325, 0.7319], ["O", "4h", 0.1209, 0.7069, 0.273], ["O", "4h", 0.1425, 0.3495, 0.2667], ["O", "4h", 0.186, 0.5202, 0.2681], ["O", "4h", 0.2053, 0.7379, 0.8353], ["O", "4h", 0.2574, 0.3291, 0.7261], ["O", "4h", 0.2811, 0.5035, 0.7263], ["O", "4h", 0.3116, 0.3938, 0.2591], ["O", "4h", 0.3992, 0.5583, 0.1624]], "relaxed_in": "HSEsol", "starting_structure": "a measured one from the Crystallography Open Database", "before_relaxation": {"space_group": "P-4", "cell": {"a": 14.928, "c": 4.697}, "sites": [["Cd", "4h", 0.0108, 0.3253, 0.4838], ["Cd", "4h", 0.1064, 0.8537, 0.4898], ["Cd", "4h", 0.2461, 0.6383, 0.4972], ["Ge", "1a", 0, 0, 0], ["Ge", "4h", 0.1045, 0.5136, 0.9999], ["Ge", "4h", 0.192, 0.2827, 0.0009], ["Ge", "4h", 0.2168, 0.4223, 0.4981], ["Ge", "4h", 0.3553, 0.4624, 0.9927], ["B", "4h", 0.0276, 0.1849, 0.9626], ["B", "4h", 0.118, 0.7074, 0.9736], ["O", "2g", 0, 0.5, 0.1767], ["O", "4h", 0.0213, 0.0948, 0.7983], ["O", "4h", 0.0342, 0.1784, 0.2575], ["O", "4h", 0.0495, 0.7655, 0.8474], ["O", "4h", 0.1024, 0.6172, 0.8295], ["O", "4h", 0.1074, 0.2267, 0.8151], ["O", "4h", 0.1132, 0.4326, 0.7297], ["O", "4h", 0.1213, 0.706, 0.2741], ["O", "4h", 0.1432, 0.3491, 0.2665], ["O", "4h", 0.1862, 0.5193, 0.2697], ["O", "4h", 0.2052, 0.7373, 0.8346], ["O", "4h", 0.257, 0.3288, 0.7271], ["O", "4h", 0.2814, 0.5031, 0.7265], ["O", "4h", 0.3128, 0.394, 0.2634], ["O", "4h", 0.3988, 0.5584, 0.1622]]}}, "measured": ["The calculation began from the structure of COD 4326212 (Xu et al., Inorganic Chemistry, 2011, doi:10.1021/ic2008254)."], "notes_on_the_results": {"notes": ["Relaxed Cd₁₂Ge₁₇B₈O₅₈: space group P-4, 95 atoms in the primitive cell, 10.84 Å³ per atom, 5.80 g/cm³", "Neighbours: Cd1 and Cd3 have 7 O at 2.23 to 2.65 Å [1 more O at 3.00 to 3.02 Å]. Cd2 has 8 O at 2.27 to 2.78 Å. Ge1, Ge2, Ge3 and Ge5 have 4 O at 1.73 to 1.77 Å [GeO₄ tetrahedron, angles 103 to 123°]. Ge4 has 6 O at 1.85 to 1.89 Å [GeO₆ octahedron, angles 84 to 96°]. B1 and B2 have 4 O at 1.40 to 1.53 Å. O1 and O15 have 2 Ge at 1.75 to 1.77 Å (125 to 127° apart). O2, O5 and O6 have 1 B at 1.50 to 1.53 Å, 1 Ge at 1.73 to 1.74 Å (B–O–Ge 117 to 125°) and 2 Cd at 2.28 to 2.65 Å. O3 and O8 have 1 B at 1.40 to 1.41 Å and 3 Cd at 2.24 to 2.43 Å. O4 has 2 B at 1.46 Å (134° apart) and 2 Cd at 2.27 and 2.34 Å. O7, O9, O10, O12 and O13 have 2 Ge at 1.74 to 1.89 Å (119 to 123° apart) and 1 Cd at 2.23 to 2.50 Å. O11 has 1 B at 1.51 Å, 1 Ge at 1.74 Å (B–O–Ge 124°) and 2 Cd at 2.23 and 2.78 Å. O14 has 2 Ge at 1.74 and 1.85 Å (125° apart) and 1 Cd at 2.59 Å. The shortest Cd–B distance is 2.97 Å, Ge–Ge 3.13 Å, Cd–Cd 3.15 Å and Cd–Ge 3.24 Å.", "Formation energy: −1.847 eV per atom, from hcp Cd (space group P6_3/mmc), Ge (space group Fd-3m), α-rhombohedral B (space group R-3m) and O₂ molecules.", "Magnetism: no moments.", "r²SCAN had relaxed the crystal to 11.10 Å³ per atom.", "Band gap (HSEsol): 3.89 eV, indirect, from R to Γ. The least direct gap is 4.11 eV, at Γ. On this structure r²SCAN's gap is 2.88 eV, and its least direct gap is 3.08 eV."]}, "run_times": {"this_calculation": ["The learned potential PET-MAD, first guess at the structure, which DFT may not use (95 atoms): 30 s on 4 vCPUs (Intel Xeon).", "r²SCAN single point, 3 runs (95 atoms): from 49 s (12 k-points, spin-polarised) to 98 s (40 k-points) on 16 vCPUs (AMD EPYC), summing to 3.4 min.", "r²SCAN single point (95 atoms, 4 k-points): 49 s on 4 vCPUs (Intel Xeon).", "r²SCAN relaxation (95 atoms, 12 k-points, 6 steps): 2.6 min on 16 vCPUs (Intel Xeon).", "HSEsol relaxation (95 atoms, 4 k-points, 8 steps): 35 min on 32 vCPUs (AMD EPYC).", "r²SCAN single point with band energies, 3 runs (95 atoms, 12 k-points): from 94 s (bands at 27 k-points) to 3.0 min (bands at 54 k-points) on 16 vCPUs (AMD EPYC), summing to 6.7 min.", "HSEsol single point with band energies (95 atoms, 4 k-points, bands at 1 k-point): 11 min on 32 vCPUs (Intel Xeon).", "Together these used 28 vCPU-hours."]}}